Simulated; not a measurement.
{"formula": "KTlReCl6", "space_group": "P-31c", "property": "effective masses", "method": {"name": "r²SCAN+rVV10 without spin–orbit coupling or phonons, as the bare bands' conductivity masses, averaged over each edge's carriers at 300 K", "program": "The DFT code and BoltzTraP2 26.3.1"}, "notes": ["A carrier's mass is the harmonic mean over directions.", "The distance to the next band is the least at one k-point, among the states within 0.1 eV of the edge.", "Spin–orbit coupling on its heavy atoms can change the masses markedly.", "The moments are held in their order, which a real crystal may have lost at 300 K. Another order, even of nearly the same energy, can halve or double a heavy mass.", "Coordinates of k are in the reciprocal axes of the conventional cell.", "The remaining notes are on the crystal's structure and ground state.", "Without a U, the gap in r²SCAN+rVV10 of a compound with moments on an open d shell can be several times too narrow.", "With spin–orbit coupling a gap in r²SCAN+rVV10 is usually too narrow, so it needn't be nearer the real one than the gap without.", "The magnetic orders were compared without spin–orbit coupling, which is strong on Re, and can change which is lowest.", "r²SCAN+rVV10 can choose the wrong magnetic order, or give one to a crystal that really has none."], "caution": "Some of these results are doubtful; see the notes after them.", "structure": {"cell": {"a": 7.453, "c": 11.207}, "sites": [["K", "2c", "1/3", "2/3", 0.25], ["Tl", "2b", 0, 0, 0], ["Re", "2d", "2/3", "1/3", 0.25], ["Cl", "12i", 0.0738, 0.4083, 0.6281]], "relaxed_in": "r²SCAN+rVV10", "starting_structure": "a calculated one from the Alexandria database"}, "values": {"electron_mass_mₑ": 11, "electron_masses_by_direction_mₑ": {"in the ab plane": 8.6, "along c": 33}, "electron_density_of_states_mass_mₑ": 16, "effective_density_of_conduction_states_at_300_K_per_cm3": 1.6e+21, "conduction_bottom_at": "Γ", "distance_to_the_next_conduction_band_of_its_spin_eV": 0.0, "hole_mass_mₑ": 5.4, "hole_masses_by_direction_mₑ": {"in the ab plane": 5.3, "along c": 5.5}, "hole_density_of_states_mass_mₑ": 6.2, "effective_density_of_valence_states_at_300_K_per_cm3": 3.9e+20, "valence_top_at": "near k = (0.33, 0.33, 0.17)", "distance_to_the_next_valence_band_of_its_spin_eV": 0.01}, "ground_state": {"method": "r²SCAN+rVV10", "program": "dft", "energy_above_hull_meV_per_atom": 91, "magnetic_order": "antiferromagnetic"}, "notes_on_the_results": {"notes": ["HSE06 puts the conduction bottom at L, so the electrons' masses may differ from these."], "on_the_method": {"known_error": "We have no test on magnets or on bands as narrow as its electrons' and holes', whose masses depend strongly on the functional, and whose real carriers often hop as small polarons."}}, "run_times": {"this_property": ["r²SCAN+rVV10 single point with band energies, 6 runs (18 atoms, 81 k-points, spin-polarised): from 19 s (bands at 1 k-point) to 2.7 min (bands at 320 k-points) on 16 vCPUs (Intel Xeon), summing to 8.2 min.", "BoltzTraP2, band interpolation and Boltzmann transport (18 atoms, 12 bands, 158 irreducible k-points): 7 s on 4 vCPUs (AMD EPYC).", "Together these used 2.2 vCPU-hours."]}}